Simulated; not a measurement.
{"fragment": "Rh(Me-amd)(CO)", "formula": "RhC5H9N2O", "covered_by": "Si*, 24 in the cell, or 15.2 a nm²", "abbreviations": {"Me-amd": "N,N'-dimethylacetamidinate, C4H9N2"}, "face": "MnP-type RhSi(011)", "about": "Part of a network of reactions for the thermal atomic layer deposition of RhSi on itself. The slab was cut from the crystal at rev-vdW-DF2's lattice (a = 5.570, b = 3.107, c = 6.393 Å), and is 7.0 Å thick, with its lowest 50% of atoms held and Si outermost. In rev-vdW-DF2 it had the lowest surface energy of 38 endings of 9 low-index faces that aren't polar, each in its smallest cell, at chemical potentials midway between those of the film's equilibria with its two neighbouring solids. In rev-vdW-DF2's tests of this slab with Cl, CO and an adatom, a finer k-mesh than the energies' moved an energy of adsorption by up to 0.02 eV (1.2%), and more held layers by 0.05 eV (3.8%), where the percentages are of those energies' mean size. The film is taken to be this form of the crystal, though it may grow in another, or be amorphous.", "method": "Plane-wave PAW DFT in our DFT code. rev-vdW-DF2 made the structures and vibrations, from starts that learned potentials proposed, and r²SCAN+rVV10, optB88-vdW and RPBE are single points on those structures. optB88-vdW is close kin to rev-vdW-DF2, so their agreement shows little. RPBE has no dispersion, so it binds large fragments too weakly, to the slab and to each other. A star marks what is adsorbed. Energies are electronic, with no zero-point energy unless they say so. PET-MAD ran with D3 dispersion. The slab is Rh48Si48, with its lowest 48 atoms held, in a cell of 1.58 nm² by 27.5 Å, with a dipole correction. Its k-mesh is 2×2 shifted for structures and 2×2 shifted for energies, which are extrapolated from a Gaussian smearing of 0.2 eV. Each energy had a search for lower electronic states. rev-vdW-DF2's also tested for a magnet, and the other methods have spin only where it found one. In a bond or a structure the slab's atoms are marked (s) and the layer's (l), and z is from the slab's highest atom under the layer alone. Atoms count as bonded within 1.22 times the sum of their covalent radii plus 0.1 Å, and hollows of different stacking aren't told apart. Wavenumbers are with the slab held still, so by the reduced mass the stretch of a bond to one of its atoms is too low, by up to about half where that atom is much the lighter. The layer is held still too, so the stretch of a heavy atom's bond to one of its light atoms can be several times too low. The layer serves as the surface. Its atoms stay near their places in the lowest arrangement found in which all touch the slab, and none of the slab's moves by over about 1.8 Å. Each energy is taken against that layer alone. Whatever the equation names is added to the whole layer. Whether such a layer would form, or last at a process's temperature, isn't tested here.", "the_layer_alone_in_rev-vdW-DF2": {"copies_by_their_bonds": {"Si to 2 Rh and 1 Si": 8, "Si to 1 Si": 7, "Si to 1 Rh and 1 Si": 5, "Si to 1 Rh and 2 Si": 4}, "contacts_of_bonding_length_between_copies": {"Si–Si": 34}}, "known_errors": ["Against 9 binding energies of H, O and small molecules on Ru, Rh and Ir, derived from measurements, the mean absolute error was 0.33 eV (29% of the mean size) in rev-vdW-DF2, 0.49 (43%) in r²SCAN+rVV10, 0.33 (29%) in optB88-vdW and 0.29 (25%) in RPBE. In rev-vdW-DF2, all of them were too strong. RPBE's error is mostly that of NH₃ and two alkanes, which it binds too weakly or not at all. In rev-vdW-DF2, 7 differences between them of over 0.2 eV (0.61 on average) were 25% off, and 100% had the right sign. So rev-vdW-DF2 missed our pass mark (0.2 eV and 25%, with differences under 50% off and 85% right in sign). Trends between faces are barely tested. No measured case had a halogen, a precursor or a large ligand, or was on Mo or a compound.", "In all 26 whole reactions that were checked against tabulated enthalpies (of metal halides, carbonyls and RuO₄), all four methods put the way from the gaseous precursor to the film too far uphill, by a mean 1.6 to 1.9 eV a molecule (47% to 57% of the mean size). Their spread doesn't show this error, and how it's shared among the steps is unknown.", "That check is of clean faces. Among spectators only two values were checked, water's binding among O on Ru and CO's barrier to burning among O on Rh (with 0.44 of a layer, against the measured 0.5), and the mean absolute error was 0.18 eV (20% of the mean size) in rev-vdW-DF2, 0.33 (37%) in r²SCAN+rVV10, 0.18 (21%) in optB88-vdW and 0.27 (30%) in RPBE. These are too few for a pass.", "A lower arrangement may exist. A fragment that is no step's reactant has seldom had such a start.", "Of 161 random states and tops on covered faces, a search twice as long from another seed found one lower by over 0.1 eV for 29 (18%), by 1.12 eV at most, and only a higher one for 25. It found one for 1 of the 2 that had none.", "In 14 random cases with no spin in the narrower cells, VASP's r²SCAN+rVV10 gave the saddles' heights over their two ends within 0.008 eV of this program's on average (1.0% of their mean size), and 0.04 eV at worst."], "search": "The learned potential PET-MAD relaxed 112 starts, and then 96 changes to the lowest. Another learned potential relaxed the lowest again, with more starts. DFT relaxed 5 of the proposed structures.", "reaction": "Rh(solid) + 5 CH4(g) + 2 NH3(g) + H2O(g) → Rh(Me-amd)(CO)* + 9.5 H2(g)", "its_energy_eV": {"covered": {"rev-vdW-DF2": 3.19, "r²SCAN+rVV10": 3.8, "optB88-vdW": 2.99, "RPBE": 5.42, "range": "2.43 eV, 63% of their mean size (0.81 eV without RPBE)", "signs": "agree"}, "clean": {"rev-vdW-DF2": 3.93, "r²SCAN+rVV10": 4.53, "optB88-vdW": 3.68, "RPBE": 6.18}}, "rise_from_the_clean_face_eV": {"rev-vdW-DF2": -0.73, "r²SCAN+rVV10": -0.73, "optB88-vdW": -0.69, "RPBE": -0.76, "range": "0.07 eV, 10% of their mean size (0.04 eV without RPBE)", "signs": "agree"}, "in_rev-vdW-DF2": {"bonded": "Rh to 4 Si; N to 1 Si", "bonded_on_the_clean_face": "Rh to 4 Rh and 2 Si; N to 1 Rh; N to 1 Si", "bonds_to_the_slab_Å": {"Rh1–Si(l)": [2.31, 2.37, 2.44, 2.57], "N12–Si(l)": [1.81]}, "own_bonds_Å": {"Rh1–N6": 2.16, "C2–N6": 1.46, "N6–C7": 1.31, "C7–C8": 1.51, "C7–N12": 1.38, "N12–C13": 1.47, "Rh1–C17": 1.93, "C17–O18": 1.15}, "bader_charge_e": -1.19, "bader_charges_e": {"Rh1": -0.4, "C2": 0.34, "N6": -1.1, "C7": 1.01, "C8": 0.02, "N12": -1.4, "C13": 0.32, "C17": 0.96, "O18": -1.12}, "work_function_eV": {"the_layer_alone": 4.76, "with_it": 4.03}, "structure_Å": "Rh1 0.00 0.00 2.85; C2 1.24 1.65 5.24; H3 1.88 0.78 5.09; H4 1.04 1.77 6.31; H5 1.78 2.54 4.87; N6 0.01 1.44 4.47; C7 -1.05 2.17 4.69; C8 -1.08 3.24 5.75; H9 -1.69 4.09 5.43; H10 -0.07 3.61 5.96; H11 -1.51 2.85 6.69; N12 -2.20 1.97 3.94; C13 -3.44 2.61 4.39; H14 -3.59 2.47 5.47; H15 -3.46 3.69 4.17; H16 -4.29 2.14 3.88; C17 -0.54 -1.38 4.09; O18 -0.97 -2.08 4.89; Si(l) 0.56 1.90 1.43; Si(l) -2.12 0.98 2.43; Si(l) -0.71 -1.09 0.94; Si(l) 2.31 -0.94 2.24"}, "doubts": ["Some of these results are doubtful; see the notes after them."], "notes_on_the_results": {"doubts": ["Rh(Me-amd)(CO)* moves an atom of the slab or the layer by 1.3 Å, so it doesn't simply lie on the face as that was cut.", "In rev-vdW-DF2 1 of 5 starts of Rh(Me-amd)(CO)* didn't stay as they were. The lowest of those became Rh(CO)* + Me-amd*, 0.59 eV below the given state, which may be short-lived."]}, "run_times": ["a search for a fragment's layers with the learned potential PET-MAD (132 atoms): 6,828 s on 16 vCPUs (AMD EPYC).", "anneals by molecular dynamics, and relaxations with a learned potential, and not DFT (120 atoms): 67 s on one shared H100.", "relaxations with a learned potential, and not DFT, 2 runs (120 to 138 atoms): 1 to 31 s each on one shared H100.", "rev-vdW-DF2 relaxation of a slab in our DFT code, 10 runs (120 to 138 atoms): 104 to 1,040 s each on 16 vCPUs (AMD EPYC, Intel Xeon).", "rev-vdW-DF2 single point on a slab in our DFT code, with a search for lower electronic states, 4 runs (120 to 138 atoms): 88 to 798 s each on 16 vCPUs (AMD EPYC, Intel Xeon).", "a search for a fragment's poses with the learned potential PET-MAD (138 atoms): 2,311 s on 16 vCPUs (Intel Xeon).", "r²SCAN+rVV10 single point on a slab in our DFT code, with a search for lower electronic states, 2 runs (120 to 138 atoms): 208 to 672 s each on 16 vCPUs (AMD EPYC, Intel Xeon).", "optB88-vdW single point on a slab in our DFT code, with a search for lower electronic states, 2 runs (120 to 138 atoms): 75 to 79 s each on 16 vCPUs (AMD EPYC, Intel Xeon).", "RPBE single point on a slab in our DFT code, with a search for lower electronic states, 2 runs (120 to 138 atoms): 33 to 52 s each on 16 vCPUs (AMD EPYC).", "rev-vdW-DF2 force constants of an adsorbate by finite differences in our DFT code, 3 runs (138 atoms): 914 to 1,384 s each on 16 vCPUs (AMD EPYC, Intel Xeon)."]}